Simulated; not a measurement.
{"formula": "Ba2PbIrO6", "space_group": "C2/m", "property": "magnetic ground state among collinear orders", "method": {"name": "r²SCAN", "program": "dft", "known_error": "On insulators without a U in our tests, it told rightly whether a magnet has a net moment or is an antiferromagnet in 124 of 135, missed measured ordered moments by 0.4 μB on average, and gave an order to 9 of 22 that really have none. Its competing phases and elements may have used any of our builds. Put on one zero, their energies agreed within 0.13 meV per atom in nine of ten, but about one magnetic run in fifty ended in another state."}, "notes": ["The moments are spins alone, and a site's is that within a sphere whose radius is about 0.4 of its atom's shortest bond. That holds only a third to three quarters of a 4d or 5d ion's spin.", "A label such as O1 counts that element's sites, in the structure's order.", "The values with spin–orbit coupling rest on a further run, with no atom moved and the spins started along c. All the others leave it out.", "The ground state's two gaps alone don't show whether spin–orbit coupling has inverted the bands.", "With spin–orbit coupling a gap in r²SCAN is usually too narrow, unless the bands are inverted, so it needn't be nearer the real one than the gap without.", "The magnetic orders were compared without spin–orbit coupling, which is strong on Ir, and can change which is lowest."], "caution": "Some of these results are doubtful; see the notes after them.", "values": {"magnetic_order": "antiferromagnetic", "kind_of_order_is_decided_in_this_method": true, "net_moment_μB_per_formula_unit": 0.0, "site_moments_μB": {"Ir": [1.16, -1.16], "O1": [0.16, -0.16], "O2": [0.17, -0.17]}, "with_spin_orbit": {"sizes_of_spin_moments_μB": {"Ir": 1.09, "O": 0.16}}, "without_it_on_the_same_k_points": {"sizes_of_spin_moments_μB": {"Ir": 1.16, "O": 0.16}}, "list_of_orders": [{"order": "the ground state's order (spins opposed in 2/3 of the Ir–Ir pairs at 6.01 Å, all at 6.14 Å and none at 6.18 Å)", "energy_meV_per_magnetic_atom": -39}, {"order": "spins opposed in 2/3 of the Ir–Ir pairs at 6.01 Å, half at 6.14 Å and all at 6.18 Å", "energy_meV_per_magnetic_atom": -29}, {"order": "spins opposed in 2/3 of the Ir–Ir pairs at 6.01 Å, half at 6.14 Å and none at 6.18 Å", "energy_meV_per_magnetic_atom": -26}, {"order": "spins opposed in none of the Ir–Ir pairs at 6.01 Å, all at 6.14 Å and all at 6.18 Å", "energy_meV_per_magnetic_atom": -26}, {"order": "parallel spins", "energy_meV_per_magnetic_atom": 0}]}, "structure": {"cell": {"a": 10.423, "b": 6.004, "c": 6.185, "beta": 124.68}, "sites": [["Ba", "4i", 0.2459, 0, 0.7393], ["Pb", "2a", 0, 0, 0], ["Ir", "2d", 0, 0.5, 0.5], ["O", "4i", 0.2816, 0, 0.2068], ["O", "8j", 0.0432, 0.2726, 0.327]], "relaxed_in": "r²SCAN", "starting_structure": "a calculated one, made by putting other elements into a structure from the Materials Project or the Crystallography Open Database and relaxing it with the learned potential PET-OMat"}, "ground_state": {"method": "r²SCAN", "program": "dft", "energy_above_hull_meV_per_atom": 32}, "notes_on_the_results": {"notes": ["By their coarse meshes of k-points, the list's energies can be several meV off.", "Spins are opposed in 2/3 of the Ir–Ir pairs at 6.01 Å and in all at 6.14 Å. The spins form alternating (100) layers, 4.3 Å apart. With its spins parallel, the net moment is 3.00 μB per formula unit, which counts the spin outside the spheres too.", "This is the lowest state found from seven collinear starts. The list's distances and energies, per Ir, are from rougher runs with fewer k-points, on the structure relaxed from parallel spins. With the full k-points, and relaxed only where that promised a gain, this state lies 39 meV per Ir below parallel spins. Relaxing this order promised next to no gain, so its structure is the one to which the parallel start relaxed. The list leaves out further states, from −25 up.", "Without a U, the gap in r²SCAN of a compound with moments on an open d shell can be several times too narrow."]}}